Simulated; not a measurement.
{"material": "amorphous SiO₂/largely crystalline HfO₂ with an oxide layer of 75% Dy and 25% Nb", "family": "dipole layers between amorphous silica and largely crystalline hafnia", "design": {"dopant": "Dy", "codopant": "Nb", "share": 25}, "added_cations_1e14_per_cm2": {"Dy": 5.44, "Nb": 1.81}, "method": "Learned potentials made this structure. NEP89 quenched the two films, and PET-MAD relaxed them, and then, with every mass set to 25 u, melted the middle of the stack at 5000 K, held it at 3200 K for 4.5 ps, cooled it to 1400 K in 9 ps and then to 100 K, and relaxed it. r²SCAN in our DFT code at 500 eV (PAW, Γ point, dipole correction) then relaxed it for up to 12 steps, towards 0.12 eV/Å. Atoms tagged 0 stayed where the potentials put them, and those tagged 2 moved as one body. The undoped stacks' and crystalline oxides' values were calculated beforehand in our DFT code, with the same PAW files. A threshold shift is the vacuum step of a blank, which is the same stack with a layer of HfO₂, less this stack's. The learned potential is poor for open 4f shells, so it melted Y in place of Dy, and only the DFT relaxation tells the two apart. There Dy is trivalent, with its 4f electrons held in the core, so their levels are left out of the gap.", "check_against_measurements": "This method missed its check: for six elements, differences between mean shifts were 0.32 V off, where 0.25 was allowed and predicting no change gives 0.44. That supports a large change's direction, and not its size. The other quantities are unchecked. Measured with Dy alone, in other stacks: about −0.25 V from a 1 nm cap, of which an unknown share reached the interface (Van Elshocht et al., Journal of Vacuum Science and Technology B 27, 209, 2009). No measured shift was compared for Nb.", "limits": "There is no silicon channel, gate metal or fixed charge, and the layer was put at the interface by hand. The potentials have no explicit long-range electrostatics. PET-MAD's energies favour large dipoles more than r²SCAN's do, so it probably exaggerates differences between layers. The slab's free faces can set its gap. The melt's height is fixed by an assumed volume for each oxide, which the added thickness mostly repeats.", "note": "This is one small glass. Its step scatters from glass to glass by 0.6 to 1.2 V, depending on the layer, so only the mean of many is a prediction. A state's shares are as our DFT code divides it among the atoms, and another division would give other shares.", "caution": "Some of these results are doubtful; see the notes after them.", "zero_of_the_shifts": "The blank only adds HfO₂ to HfO₂, which should shift nothing, yet its vacuum step lies 0.26 ± 0.05 V from that of the stack with no layer, for an unknown cause. So the zero of these shifts is unsure by about that much, and those from the blank were mostly more negative than the measured ones.", "threshold_shift_of_all_cells_V": {"mean": -0.32, "standard_error": 0.066, "cells": 128, "mean_from_the_stack_with_no_layer": -0.056}, "r2SCAN": {"vacuum_step_hafnia_less_silica_eV": -0.653, "slab_gap_eV": 3.354, "highest_filled_state_shares": {"O": 0.96, "Si": 0.0, "Hf": 0.04, "Nb": 0.0, "Dy": 0.0}, "lowest_empty_state_shares": {"O": 0.33, "Si": 0.0, "Hf": 0.08, "Nb": 0.57, "Dy": 0.03}, "threshold_shift_V": -1.176, "largest_force_left_eV_per_angstrom": 0.112, "dopants": {"Dy": {"effective_coordination_number": 5.31, "oxygen_bond_angstrom": 2.266, "share_of_its_oxygens_on_Si": 0.48, "share_of_its_oxygens_on_Hf": 0.52}, "Nb": {"effective_coordination_number": 4.59, "oxygen_bond_angstrom": 1.907, "share_of_its_oxygens_on_Si": 0.11, "share_of_its_oxygens_on_Hf": 0.67}}, "Si_O_Si_bridges": 43, "oxygens_on_one_Si": 10, "O_O_bonds": 0}, "structure_from_the_learned_potentials": {"cell_angstrom": [10.5, 10.5, 29.0], "elements": "O O Si O O Si O O O O Si Si O Si O O Si Si Si O Si O O O Si Si O O O O Si Si O O O O Si O O O O O Si O Si Si O Si O O O O Si O O O O O O O O Si O Si Si Si O O Si O O O O O Hf O O O O O O Hf Hf Hf Hf O Hf Hf O O O O O O O Hf O Hf O O O O O O Hf O Hf Hf O O Hf O Hf O O O O O Hf Hf Hf O O Hf O O O Hf O O O Hf Hf O O Hf O O O O Hf Hf O O Nb Dy Dy O O O Dy O Dy O O O O O Dy O O O O O Nb Dy", "tags": "1001110011011110011100101001010001101000000101000011000101100111111101012112212121111221111122222121122112221122212211111111222211122122121122221111111111111111111111", "positions_angstrom": [[9.703, 7.636, 12.358], [4.109, 6.675, 7.263], [1.584, 4.051, 7.786], [4.311, 0.357, 12.802], [7.216, 6.239, 10.954], [9.746, 4.62, 14.681], [2.352, 7.379, 5.51], [8.678, 5.124, 7.403], [3.087, 2.115, 9.951], [6.442, 3.772, 10.715], [1.629, 8.667, 6.23], [6.083, 5.331, 10.294], [3.243, 2.041, 17.568], [1.876, 8.697, 9.428], [7.599, 2.033, 17.856], [1.655, 8.47, 7.856], [7.398, 9.168, 8.319], [2.289, 8.069, 13.795], [7.99, 10.436, 11.063], [0.443, 1.774, 13.295], [3.836, 0.393, 6.088], [2.869, 3.189, 7.318], [1.602, 6.965, 14.736], [0.127, 3.354, 7.622], [10.34, 2.911, 12.365], [7.943, 5.652, 6.039], [7.91, 9.407, 5.219], [0.532, 8.688, 10.323], [6.96, 10.434, 7.399], [2.869, 7.559, 10.033], [5.672, 6.67, 7.682], [6.789, 10.482, 5.778], [5.194, 10.15, 5.538], [2.498, 10.162, 9.641], [4.667, 5.863, 10.97], [5.534, 3.272, 6.444], [10.477, 8.9, 11.83], [0.074, 8.82, 5.742], [6.182, 8.06, 8.378], [6.534, 6.389, 6.351], [7.602, 4.289, 5.167], [2.514, 9.981, 5.836], [3.943, 3.288, 6.088], [4.96, 0.252, 10.174], [9.007, 8.393, 5.945], [5.137, 10.096, 11.668], [3.984, 0.674, 7.693], [2.973, 6.073, 6.257], [8.116, 2.613, 7.07], [3.692, 1.853, 5.334], [8.75, 3.555, 9.485], [1.887, 4.356, 9.361], [9.042, 3.619, 7.917], [3.614, 4.779, 5.434], [7.008, 1.477, 5.134], [2.976, 6.995, 12.672], [8.846, 6.849, 5.392], [0.614, 2.82, 10.945], [6.717, 7.966, 14.528], [8.65, 8.45, 7.543], [5.913, 5.393, 8.651], [3.656, 0.738, 9.303], [7.68, 1.398, 10.492], [7.867, 2.982, 10.699], [2.145, 3.312, 10.579], [3.847, 7.22, 11.265], [6.76, 10.026, 12.065], [2.722, 3.894, 11.959], [7.038, 2.917, 5.904], [7.901, 9.451, 9.798], [1.665, 5.462, 7.008], [4.802, 8.483, 11.591], [0.399, 5.91, 23.86], [3.12, 7.019, 17.405], [7.817, 5.601, 18.702], [8.039, 7.651, 21.851], [5.319, 0.656, 22.046], [4.34, 4.271, 17.927], [8.084, 2.4, 23.806], [4.294, 2.356, 20.128], [0.394, 2.41, 23.865], [9.805, 7.914, 19.336], [6.201, 8.988, 18.776], [4.402, 3.019, 16.142], [8.053, 7.522, 16.003], [0.392, 9.413, 23.866], [6.791, 4.151, 23.433], [3.214, 7.582, 19.483], [0.616, 4.631, 15.62], [5.715, 1.409, 15.631], [6.76, 4.095, 19.424], [1.227, 7.372, 19.114], [8.039, 4.149, 21.848], [8.083, 9.396, 23.812], [5.318, 4.156, 22.043], [1.541, 7.661, 23.437], [0.069, 0.658, 22.049], [0.339, 0.679, 19.509], [2.789, 7.667, 21.85], [6.854, 6.149, 16.985], [6.175, 0.495, 19.398], [8.039, 0.648, 21.853], [5.318, 7.659, 22.045], [9.519, 5.848, 20.131], [3.914, 0.578, 19.007], [0.066, 7.661, 22.05], [4.203, 2.407, 22.332], [6.79, 7.652, 23.436], [6.294, 3.789, 16.035], [10.218, 9.473, 17.961], [1.539, 0.661, 23.44], [8.088, 5.895, 23.806], [9.454, 2.405, 22.335], [9.451, 6.883, 17.504], [5.642, 2.404, 23.86], [2.835, 9.412, 23.811], [9.166, 4.257, 18.08], [10.338, 1.479, 17.723], [3.078, 3.862, 19.565], [4.786, 5.952, 17.065], [10.374, 4.02, 19.565], [3.956, 5.005, 15.426], [2.072, 10.381, 19.161], [7.188, 2.203, 19.803], [2.79, 4.159, 21.847], [2.84, 5.911, 23.801], [2.837, 2.414, 23.809], [9.456, 5.905, 22.334], [8.799, 5.94, 14.623], [7.732, 7.698, 19.23], [3.605, 5.754, 20.163], [9.452, 9.408, 22.338], [6.788, 0.651, 23.437], [9.667, 9.66, 20.291], [5.646, 5.905, 23.857], [4.207, 5.908, 22.329], [5.172, 7.258, 18.684], [0.068, 4.156, 22.049], [9.641, 8.705, 15.44], [9.25, 2.318, 20.158], [1.544, 4.158, 23.435], [4.202, 9.408, 22.336], [5.641, 9.404, 23.864], [2.789, 0.665, 21.854], [7.479, 2.333, 16.081], [7.775, 7.069, 12.78], [1.24, 2.624, 16.609], [7.027, 9.035, 16.927], [8.729, 3.067, 12.08], [1.36, 2.576, 19.89], [2.369, 4.861, 13.833], [4.626, 9.888, 17.516], [1.087, 6.44, 16.936], [1.464, 4.508, 18.295], [2.837, 2.66, 14.888], [3.29, 9.091, 14.544], [0.041, 4.359, 13.228], [1.301, 9.136, 12.883], [2.292, 0.737, 13.706], [1.099, 0.497, 15.62], [9.429, 10.185, 11.788], [4.302, 9.264, 20.106], [8.934, 3.316, 15.198], [8.457, 0.691, 15.574], [9.992, 10.324, 16.284], [5.385, 9.695, 15.441]]}, "structure_after_r2SCAN": {"cell_angstrom": [10.5, 10.5, 29.0], "elements": "O O Si O O Si O O O O Si Si O Si O O Si Si Si O Si O O O Si Si O O O O Si Si O O O O Si O O O O O Si O Si Si O Si O O O O Si O O O O O O O O Si O Si Si Si O O Si O O O O O Hf O O O O O O Hf Hf Hf Hf O Hf Hf O O O O O O O Hf O Hf O O O O O O Hf O Hf Hf O O Hf O Hf O O O O O Hf Hf Hf O O Hf O O O Hf O O O Hf Hf O O Hf O O O O Hf Hf O O Nb Dy Dy O O O Dy O Dy O O O O O Dy O O O O O Nb Dy", "tags": "1001110011011110011100101001010001101000000101000011000101100111111101012112212121111221111122222121122112221122212211111111222211122122121122221111111111111111111111", "positions_angstrom": [[9.603, 7.702, 12.239], [4.109, 6.675, 7.263], [1.584, 4.051, 7.786], [4.336, 0.255, 12.858], [7.249, 6.1, 10.914], [9.57, 4.603, 14.485], [2.352, 7.379, 5.51], [8.678, 5.124, 7.403], [3.061, 2.111, 9.905], [6.348, 3.689, 10.654], [1.629, 8.667, 6.23], [6.058, 5.271, 10.279], [3.038, 2.086, 17.384], [1.878, 8.698, 9.417], [7.373, 1.949, 17.671], [1.655, 8.47, 7.856], [7.398, 9.168, 8.319], [2.177, 8.066, 13.689], [7.979, 10.463, 10.999], [0.382, 1.775, 13.216], [3.836, 0.393, 6.088], [2.869, 3.189, 7.318], [1.414, 6.952, 14.55], [0.127, 3.354, 7.622], [10.254, 2.865, 12.253], [7.943, 5.652, 6.039], [7.91, 9.407, 5.219], [0.502, 8.685, 10.245], [6.96, 10.434, 7.399], [2.886, 7.572, 10.006], [5.672, 6.67, 7.682], [6.789, 10.482, 5.778], [5.194, 10.15, 5.538], [2.491, 10.162, 9.651], [4.666, 5.851, 10.958], [5.534, 3.272, 6.444], [10.42, 8.938, 11.731], [0.074, 8.82, 5.742], [6.182, 8.06, 8.378], [6.534, 6.389, 6.351], [7.602, 4.289, 5.167], [2.514, 9.981, 5.836], [3.943, 3.288, 6.088], [4.937, 0.265, 10.194], [9.007, 8.393, 5.945], [5.152, 10.077, 11.664], [3.984, 0.674, 7.693], [2.973, 6.073, 6.257], [8.116, 2.613, 7.07], [3.692, 1.853, 5.334], [8.712, 3.578, 9.474], [1.873, 4.368, 9.352], [9.042, 3.619, 7.917], [3.614, 4.779, 5.434], [7.008, 1.477, 5.134], [2.951, 7.021, 12.605], [8.846, 6.849, 5.392], [0.564, 2.764, 10.848], [6.51, 7.967, 14.354], [8.65, 8.45, 7.543], [5.913, 5.393, 8.651], [3.646, 0.731, 9.298], [7.626, 1.361, 10.303], [7.788, 2.932, 10.615], [2.095, 3.28, 10.532], [3.863, 7.222, 11.234], [6.776, 10.078, 12.036], [2.666, 3.853, 11.905], [7.038, 2.917, 5.904], [7.887, 9.392, 9.808], [1.665, 5.462, 7.008], [4.873, 8.454, 11.539], [0.095, 5.862, 23.604], [2.839, 7.015, 17.181], [7.558, 5.549, 18.45], [7.735, 7.603, 21.595], [5.014, 0.608, 21.79], [4.115, 4.321, 17.687], [7.779, 2.352, 23.55], [4.032, 2.327, 19.891], [0.089, 2.362, 23.609], [9.527, 7.87, 19.121], [5.934, 8.972, 18.558], [4.254, 3.046, 15.96], [7.817, 7.548, 15.85], [0.088, 9.365, 23.61], [6.487, 4.103, 23.177], [2.924, 7.551, 19.261], [0.441, 4.617, 15.421], [5.523, 1.437, 15.452], [6.503, 4.046, 19.16], [0.947, 7.335, 18.89], [7.735, 4.101, 21.592], [7.779, 9.348, 23.555], [5.014, 4.108, 21.787], [1.237, 7.613, 23.181], [-0.236, 0.61, 21.793], [0.062, 0.638, 19.246], [2.485, 7.619, 21.594], [6.59, 6.159, 16.76], [5.891, 0.464, 19.184], [7.735, 0.6, 21.597], [5.014, 7.611, 21.789], [9.228, 5.791, 19.883], [3.648, 0.547, 18.768], [-0.238, 7.613, 21.794], [3.899, 2.359, 22.076], [6.485, 7.604, 23.18], [6.17, 3.78, 15.85], [9.937, 9.425, 17.718], [1.235, 0.613, 23.184], [7.784, 5.847, 23.55], [9.15, 2.357, 22.078], [9.188, 6.834, 17.297], [5.338, 2.356, 23.604], [2.53, 9.364, 23.554], [8.916, 4.21, 17.816], [10.077, 1.436, 17.455], [2.832, 3.828, 19.293], [4.526, 6.014, 16.828], [10.11, 3.98, 19.311], [3.849, 5.009, 15.174], [1.795, 10.354, 18.879], [6.914, 2.163, 19.59], [2.486, 4.111, 21.591], [2.535, 5.863, 23.545], [2.533, 2.366, 23.553], [9.152, 5.857, 22.078], [8.633, 5.932, 14.426], [7.459, 7.656, 18.983], [3.338, 5.718, 19.916], [9.148, 9.36, 22.081], [6.484, 0.603, 23.181], [9.384, 9.623, 20.039], [5.342, 5.857, 23.601], [3.902, 5.86, 22.072], [4.891, 7.264, 18.464], [-0.236, 4.108, 21.793], [9.432, 8.669, 15.216], [8.984, 2.275, 19.906], [1.24, 4.11, 23.179], [3.898, 9.36, 22.08], [5.337, 9.356, 23.608], [2.485, 0.617, 21.598], [7.319, 2.315, 15.9], [7.68, 7.127, 12.667], [1.04, 2.609, 16.429], [6.82, 9.053, 16.739], [8.636, 2.916, 11.998], [1.095, 2.525, 19.58], [2.202, 4.864, 13.716], [4.4, 9.886, 17.278], [0.812, 6.442, 16.72], [1.206, 4.498, 18.061], [2.663, 2.675, 14.744], [3.138, 9.073, 14.483], [-0.113, 4.355, 13.036], [1.24, 9.154, 12.769], [2.213, 0.732, 13.648], [0.953, 0.436, 15.462], [9.442, 10.273, 11.685], [4.007, 9.243, 19.869], [8.777, 3.29, 14.986], [8.249, 0.662, 15.331], [9.791, 10.301, 16.049], [5.232, 9.733, 15.201]]}, "notes_on_the_results": {"known_limit": "Where our DFT code holds a lanthanide's 4f shell in the core, it uses pslibrary's PAW files with an added f projector. That projector was set by agreement with VASP, so a repeat in VASP isn't wholly independent. "}, "run_times": ["melt and quench of 2 cells with the learned potential PET-MAD, 64 runs (166 atoms): 2,020 to 5,031 s each on 4 vCPUs (AMD EPYC, Intel Xeon).", "r²SCAN relaxation in our DFT code, 128 runs (166 atoms): 117 to 952 s each on 16 vCPUs (AMD EPYC, Intel Xeon).", "HSE06 single point in our DFT code, 4 runs (166 atoms): 514 to 1,185 s each on 16 vCPUs (AMD EPYC, Intel Xeon)."]}